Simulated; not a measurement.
{"formula": "Pt6ZnGa8", "space_group": "R-3", "property": "optical response and colour of a metal", "method": {"name": "r²SCAN", "program": "dft", "known_error": "In our tests on 21 metals, its reflectance near 633 nm missed the measured one by 4 percentage points in the median, but by 19 to 28 in copper, TiN and AuAl₂, and in an earlier test by 38 in VN."}, "notes": ["The spectrum is that of independent particles, without local fields or spin–orbit coupling. The free electrons' damping isn't calculated, but taken as 0.1 eV. The transitions between bands are smeared by 0.1 eV, and their lifetimes, which would smooth peaks and dips, are left out.", "A reflectance is a flat surface's at normal incidence, and the colour is that of its mirror reflection in daylight. They and ε are means over polarisations. The film is free-standing and has that mean ε, and the sunlight is AM1.5G. The sphere is far smaller than the wavelength, and a value for a range is a mean over photon energy. The dip is the lowest clear local minimum from 390 to 750 nm, and its place is only rough.", "The lowest plasmon is taken as the first energy at which ε₁ rises through zero with an ε₂ under 2, or under 5 if that zero is sharp. The strongest peak of energy loss can lie far higher. Over 8 eV ε₁ often grazes zero, so the plasmon can be many eV wide, and another zero could have counted. Its energy hasn't been tested against measurement."], "structure": {"cell": {"a": 7.347, "c": 15.663}, "sites": [["Pt", "18f", 0.0008, 0.3373, 0.9441], ["Zn", "3a", 0, 0, 0], ["Ga", "6c", 0, 0, 0.3331], ["Ga", "18f", 0.0024, 0.3262, 0.1179]], "relaxed_in": "r²SCAN", "starting_structure": "a calculated one from the Alexandria database"}, "values": {"unscreened_plasma_energy_of_free_electrons_eV": 5.42, "least_unscreened_plasma_energy_over_polarisations_eV": 4.45, "polarisation_of_plasmon_and_onset": "across c", "lowest_plasmon_eV": 14.51, "interband_onset_eV": null, "reflectance_percent": {"450 nm": 50, "550 nm": 48, "633 nm": 44, "650 nm": 44}, "permittivity_at_633_nm": {"ε1": 6.7, "ε2": 15}, "dip_in_reflectance": {"wavelength_nm": 670, "reflectance_percent": 43}, "interband_ε2": {"0.5 eV": 34, "0.75 eV": 24, "1 eV": 14, "1.25 eV": 12, "1.5 eV": 9.3, "2 eV": 15, "3 eV": 15, "5 eV": 7.5}, "colour_CIELAB": {"L*": 75, "a*": -4, "b*": -3, "C*": 5}, "sunlight_absorbed_by_an_opaque_piece_percent": 43, "daylight_through_a_10_nm_film_percent": 25, "width_of_hyperbolic_range_eV": 0.0, "absorption_of_a_small_sphere_in_water_um2_per_um3": {"400 to 700 nm": 15, "700 to 1350 nm": 8.2}, "mean_interband_ε2_from_800_to_2500_nm": 18}, "ground_state": {"method": "r²SCAN", "program": "dft", "energy_above_hull_meV_per_atom": 7, "magnetic_order": "none"}, "notes_on_the_results": {"notes": ["The free electrons' plasma energy is 5.42 eV (5.8 across c and 4.4 along c). The plasmon is given for light polarised across c, where the crystal conducts best. That polarisation's ε₁ first rises through zero at 1.77 eV, but with an ε₂ of 11 that is too damped to count as a plasmon. The lowest zero that is sharp, or has little loss, is the plasmon at 14.51 eV.", "Up to 8 eV, the mean ε₂ of the transitions between bands has a local peak of 20 at 2.4 eV. For light polarised across c, the ε₂ of the transitions between bands is already over 1 at 0.3 eV, the lowest energy that is looked at, so no onset is given. A clear window, in which it stays under 1 just above the plasmon, is looked for only where the plasmon lies under 5 eV.", "At 633 nm, depending on the polarisation, it reflects 42% across c and 49% along c, a contrast of 7 points.", "Between 0.5 and 5 eV, a small sphere of it in water absorbs with its most prominent peak at 1.67 eV, where its cross-section for each volume is 13 μm² per μm³ and ε is −2.6 + 10i for the polarisation that absorbs most. By 5 eV that cross-section has risen further, to 54. The sphere's plasmon needs ε₁ near −3.5 and a small ε₂.", "From 2.44 eV to 3.15 eV, ε₁ is negative for one polarisation and positive for another, and that is the widest of several such stretches. But to count as hyperbolic it has to be larger in size than ε₂ in both, and no such range is 0.05 eV wide. Within that stretch it comes nearest at 2.64 eV, where ε is −3.4 + 15i across c and 6.2 + 20i along c."]}, "run_times": {"this_property": ["r²SCAN single point with independent-particle optics (15 atoms, 324 k-points, 217 bands, k·p interpolation between the k-points): 72 s on 16 vCPUs (AMD EPYC)."]}}